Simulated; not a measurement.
{"formula": "V3ZnC", "space_group": "Cmcm", "property": "Bader charges", "method": {"name": "r²SCAN, with Bader's analysis of the density", "program": "our DFT code", "known_error": "In our tests on over 100 crystals, our DFT code's and VASP's mean charges of an element differed by 0.01 e in the median, and by about 0.3 e at most, in perchlorates, where our DFT code's match a calculation with all the electrons."}, "notes": ["Sites are numbered by element in the order of the structure's list, and are given only where an element's atoms differ by 0.05 e or more.", "A Bader charge is not an oxidation state: in a salt it's usually smaller, and in an alloy it also counts how the atoms share the space.", "Our own script averages the atoms' charges, and gives any maximum of the density on a bond between two like atoms of a non-metal or metalloid to those atoms.", "Electrons between the atoms, as in an electride, count as an atom's unless the density has a maximum there."], "caution": "The crystal's structure or ground state is in some doubt; see the notes after the results.", "values": {"mean_charges_e": {"V": 0.96, "Zn": -0.96, "C": -1.92}, "charges_of_unlike_sites_e": {"V1": 0.9, "V2": 0.99}, "mean_basin_volumes_Å3": {"V": 10.8, "Zn": 16.4, "C": 10.8}}, "structure": {"cell": {"a": 2.883, "b": 10.168, "c": 8.144}, "sites": [["V", "4c", 0, 0.0353, 0.25], ["V", "8f", 0, 0.369, 0.0301], ["Zn", "4c", 0, 0.7512, 0.25], ["C", "4a", 0, 0, 0]], "relaxed_in": "r²SCAN", "starting_structure": "a calculated one from the Alexandria database"}, "ground_state": {"method": "r²SCAN", "program": "our DFT code", "energy_above_hull_meV_per_atom": 60, "magnetic_order": "antiferromagnetic", "kind_of_order_is_decided_in_this_method": false}, "notes_on_the_results": {"notes": ["The remaining notes are on the crystal's structure and ground state.", "The magnetic order is undecided, since the lowest states are too close to rank with confidence. DFT often gives a metal weak moments that the real one lacks, so this one's may not be real."]}, "run_times": {"this_property": ["Our DFT code, r²SCAN single point with Bader charges (20 atoms, 400 k-points, spin-polarised): 3.3 min on 16 vCPUs (AMD EPYC)."]}}